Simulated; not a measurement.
{"formula": "Sr2Ir2GaSi", "space_group": "P4mm", "property": "electric field gradients and quadrupole couplings", "method": {"name": "r²SCAN", "program": "dft", "known_error": "These runs use's own PAW data, which differ from the ground state's."}, "notes": ["The gradients are for atoms at rest. Vzz is the tensor's principal value of largest size. A coupling is the size of eQVzz/h, for the isotope's tabulated quadrupole moment Q (Stone, IAEA, INDC(NDS)-0833, 2021). A site's number counts its element's sites in the structure's order.", "Spin–orbit coupling is left out, which can move the gradients at and beside Ir. In our tests it moved some heavy elements' by next to nothing, and Bi's in Bi₂Se₃ by over half."], "caution": "Some of these results are doubtful; see the notes after them.", "values": {"sites": {"Sr1": {"Vzz_1e21_V_per_m2": -3.04, "asymmetry": 0.0, "isotope": "87Sr", "quadrupole_coupling_size_MHz": 22.4, "highest_NQR_line_MHz": 3.73}, "Sr2": {"Vzz_1e21_V_per_m2": -0.39, "asymmetry": 0.0, "isotope": "87Sr", "quadrupole_coupling_size_MHz": 2.87, "highest_NQR_line_MHz": 0.479}, "Ir": {"Vzz_1e21_V_per_m2": 14.3, "asymmetry": 0.44, "Vzz_axis": "along c", "isotope": "191Ir", "quadrupole_coupling_size_MHz": 281, "highest_NQR_line_MHz": 145}, "Ga": {"Vzz_1e21_V_per_m2": -0.26, "asymmetry": 0.0, "isotope": "69Ga", "quadrupole_coupling_size_MHz": 1.07, "highest_NQR_line_MHz": 0.533}, "Si": {"Vzz_1e21_V_per_m2": 1.07, "asymmetry": 0.0}}}, "structure": {"cell": {"a": 4.244, "c": 7.726}, "sites": [["Sr", "1a", 0, 0, 0], ["Sr", "1b", 0.5, 0.5, 0.3709], ["Ir", "2c", 0.5, 0, 0.6915], ["Ga", "1a", 0, 0, 0.5117], ["Si", "1b", 0.5, 0.5, 0.8348]], "relaxed_in": "r²SCAN", "starting_structure": "a calculated one from the Open Quantum Materials Database"}, "ground_state": {"method": "r²SCAN", "program": "dft", "energy_above_hull_meV_per_atom": 8, "magnetic_order": "none"}, "notes_on_the_results": {"notes": ["By Löwdin's projections in the DFT code, Ir's d orbitals hold 8.11 electrons, and dxy + dx²−y² − (dxz + dyz)/2 − dz² is −0.23, with z along the axis of Vzz. These counts move charge from anions to cations, so they compare only between sites with like neighbours, and to about 0.03 electron. A positive imbalance makes Vzz more positive, but uneven p orbitals, which aren't counted, often outweigh it.", "The gradient at Ir is less sure than the known error says.", "At Sr1, Sr2, Ga and Si, a coarser mesh of k-points may change the gradient by up to a quarter, or by 0.04 × 10²¹ V/m² where it is small."]}, "run_times": {"this_property": ["r²SCAN single point with electric field gradients (6 atoms, 2,744 k-points): 51 s on 4 vCPUs (Intel Xeon).", "r²SCAN single point with electric field gradients on a coarser k-mesh as a check (6 atoms, 1,440 k-points): 56 s on 4 vCPUs (Intel Xeon).", "r²SCAN single point (6 atoms, 640 k-points): 26 s on 4 vCPUs (AMD EPYC).", "Together these used 8.9 vCPU-minutes."]}}